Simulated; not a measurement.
{"formula": "TlRh(CO3)2", "space_group": "R-3", "property": "spin–orbit splittings at the band edges", "method": {"name": "r²SCAN with spin–orbit coupling", "program": "dft", "known_error": "In our tests on 11 semiconductors with no atom heavier than tellurium, r²SCAN's split-off energies were typically 5% under the measured ones (in Carrier and Wei, arXiv:cond-mat/0403409), while its gaps are usually too narrow, and its spin splittings have had only one test against measurement (Sakano et al., arXiv:1205.3005)."}, "notes": ["The bands, and so the gap, were made self-consistent with spin–orbit coupling, with no atom moved.", "The crystal has an inversion, which with time reversal keeps every level twofold, so no band's spins are split.", "Coordinates of k are in the reciprocal axes of the conventional cell.", "The remaining notes are on the crystal's structure and ground state.", "In our tests on compounds of Rh, Ir, Pd, Pt or Au with oxygen or a halogen, the gap in r²SCAN was typically 30 to 50% narrower than HSE06's, which may itself be too wide."], "structure": {"cell": {"a": 4.753, "c": 19.753}, "sites": [["Tl", "3a", 0, 0, 0], ["Rh", "3b", 0, 0, 0.5], ["C", "6c", 0, 0, 0.2227], ["O", "18f", 0.0232, 0.2812, 0.225]], "relaxed_in": "r²SCAN", "starting_structure": "a calculated one from the Alexandria database"}, "values": {"r²SCAN_gap_without_the_coupling_eV": 2.17, "r²SCAN_gap_with_the_coupling_eV": 2.16, "valence_top_at": "zone-boundary point k = (0, 0.5, 1)", "conduction_bottom_at": "near k = (0.04, 0.42, 0.13)", "valence_spin_splitting_meV": 0, "valence_spin_splitting_coefficient_α_eV_Å": 0, "conduction_spin_splitting_meV": 0, "conduction_spin_splitting_coefficient_α_eV_Å": 0}, "ground_state": {"method": "r²SCAN", "program": "dft", "energy_above_hull_meV_per_atom": 0, "magnetic_order": "none"}, "notes_on_the_results": {"notes": ["Without the coupling, neither edge is a threefold level that lies clear of the other bands, so no split-off energy is given."]}, "run_times": {"this_property": ["r²SCAN+SOC single point with band energies (10 atoms, 81 k-points, with a search for the band edges over many further k-points): 6 s on 16 vCPUs (AMD EPYC)."]}}